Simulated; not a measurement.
{"formula": "Ba2Mg4Zn3Al", "space_group": "P-4m2", "property": "Bader charges", "method": {"name": "r²SCAN, with Bader's analysis of the density", "program": "our DFT code", "known_error": "In our tests on over 100 crystals, our DFT code's and VASP's mean charges of an element differed by 0.01 e in the median, and by about 0.3 e at most, in perchlorates, where our DFT code's match a calculation with all the electrons."}, "notes": ["Sites are numbered by element in the order of the structure's list, and are given only where an element's atoms differ by 0.05 e or more.", "A Bader charge is not an oxidation state: in a salt it's usually smaller, and in an alloy it also counts how the atoms share the space.", "Our own script averages the atoms' charges, and gives any maximum of the density on a bond between two like atoms of a non-metal or metalloid to those atoms.", "Electrons between the atoms, as in an electride, count as an atom's unless the density has a maximum there.", "The remaining notes are on the crystal's structure and ground state.", "r²SCAN can give a metal moments that are too large, or that the real one lacks, and can choose the wrong order."], "caution": "The crystal's structure or ground state is in some doubt; see the notes after the results.", "values": {"mean_charges_e": {"Ba": 1.16, "Mg": 1.21, "Zn": -1.83, "Al": -1.68}, "charges_of_unlike_sites_e": {"Zn1": -1.25, "Zn2": -2.11}, "mean_basin_volumes_Å3": {"Ba": 30.3, "Mg": 11.1, "Zn": 40.6, "Al": 40.0}}, "structure": {"cell": {"a": 4.913, "c": 11.042}, "sites": [["Ba", "2g", 0, 0.5, 0.2596], ["Mg", "1a", 0, 0, 0], ["Mg", "1b", 0.5, 0.5, 0], ["Mg", "2g", 0, 0.5, 0.6291], ["Zn", "1c", 0.5, 0.5, 0.5], ["Zn", "2g", 0, 0.5, 0.8805], ["Al", "1d", 0, 0, 0.5]], "relaxed_in": "r²SCAN", "starting_structure": "a calculated one from the Alexandria database"}, "ground_state": {"method": "r²SCAN", "program": "our DFT code", "energy_above_hull_meV_per_atom": 89, "magnetic_order": "ferromagnetic", "kind_of_order_is_decided_in_this_method": false}, "notes_on_the_results": {"notes": ["The remaining notes are on the crystal's structure and ground state.", "The magnetic order is undecided, since no order with opposed spins was tried."]}, "run_times": {"this_property": ["Our DFT code, r²SCAN single point with Bader charges (10 atoms, 300 k-points, spin-polarised): 2.2 min on 4 vCPUs (AMD EPYC)."]}}